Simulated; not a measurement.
{"formula": "Ag2ZnSiS4", "space_group": "Pmn2_1", "property": "Seebeck coefficient against doping and temperature", "of": {"carriers": "electrons"}, "method": {"name": "Boltzmann equation at a constant relaxation time, on r²SCAN's bands with spin–orbit coupling", "program": "The DFT code and BoltzTraP2 26.3.1", "known_error": "In our only tests with gaps over 1 eV in r²SCAN, on three oxides and TiCoSb, whose gaps reach 2.2 eV, it fell short of all 14 measured coefficients, typically by a third."}, "notes": ["BoltzTraP2 interpolated the bands from 140 k-points that symmetry leaves distinct, and misses further points near the edges by about 1 meV.", "Each mass is that of one parabolic band with as many electrons and the same conductivity or Seebeck coefficient.", "The values without an axis are for grains of all orientations side by side.", "While one sign of carrier conducts, the coefficient depends on how the relaxation time changes with energy, and not on its length. The second set of values has scattering in proportion to the density of states, which in doped crystals missed measurements by more, nearly always falling short, and sometimes had the wrong sign.", "The highest power factor is sought among the dopings of 10¹⁷ to 10²¹ per cm³ that give the coefficient the carriers' own sign, and leave the Fermi level within 0.5 eV of the gap.", "Doping only moves the Fermi level in the static crystal's bands, which is crude at 10²¹ per cm³. Phonon drag and polarons are left out, and whether the crystal can be so doped or so heated isn't calculated.", "The remaining notes are on the crystal's structure and ground state.", "r²SCAN puts Cu's and Ag's filled d levels too high, so such a compound's gap is typically 0.6 to 1.1 eV too narrow, and can close."], "caution": "Some of these results are doubtful; see the notes after them.", "values": {"net_doping_per_cm3": [1e+18, 1e+19, 1e+20, 1e+21], "seebeck_coefficient_microvolt_per_K": {"300 K": [-307, -131, -35, null], "600 K": [-398, -209, -70, null], "900 K": [-454, -261, -103, null]}, "seebeck_coefficient_with_scattering_by_density_of_states_microvolt_per_K": {"300 K": [-257, -92, -14, null], "600 K": [-344, -159, -31, null], "900 K": [-395, -204, -50, null]}, "seebeck_coefficient_by_axis_microvolt_per_K": {"a": {"300 K": [-308, -132, -37, null], "600 K": [-400, -211, -73, null], "900 K": [-458, -265, -111, null]}, "b": {"300 K": [-307, -132, -36, null], "600 K": [-399, -209, -70, null], "900 K": [-454, -261, -102, null]}, "c": {"300 K": [-306, -130, -33, null], "600 K": [-396, -206, -65, null], "900 K": [-449, -255, -93, null]}}, "conductivity_over_relaxation_time_1e18_per_ohm_m_s": {"300 K": [0.12, 1.1, 9.2, null], "600 K": [0.11, 1.1, 9.0, null], "900 K": [0.1, 1.0, 8.6, null]}, "conductivity_over_relaxation_time_by_axis_1e18_per_ohm_m_s": {"a": {"300 K": [0.12, 1.2, 9.9, null], "600 K": [0.11, 1.1, 9.7, null], "900 K": [0.11, 1.1, 9.4, null]}, "b": {"300 K": [0.11, 1.1, 9.0, null], "600 K": [0.11, 1.0, 8.8, null], "900 K": [0.099, 0.98, 8.5, null]}, "c": {"300 K": [0.12, 1.1, 8.7, null], "600 K": [0.11, 1.0, 8.4, null], "900 K": [0.099, 0.97, 7.9, null]}}, "fermi_level_above_the_conduction_band_bottom_eV": {"300 K": [-0.02, 0.06, 0.29, null], "600 K": [-0.11, 0.03, 0.28, null], "900 K": [-0.22, -0.02, 0.27, null]}, "conductivity_mass_in_electron_masses": {"300 K": [0.24, 0.25, 0.31, null], "600 K": [0.26, 0.26, 0.31, null], "900 K": [0.28, 0.28, 0.33, null]}, "seebeck_mass_in_electron_masses": {"300 K": [0.23, 0.24, 0.25, null], "600 K": [0.24, 0.24, 0.26, null], "900 K": [0.25, 0.25, 0.27, null]}, "highest_power_factor_over_relaxation_time_1e10_W_per_m_K2_s": {"300 K": 1.9, "600 K": 5.3, "900 K": 9.4}, "doping_at_that_power_factor_per_cm3": {"300 K": 1e+19, "600 K": 3e+19, "900 K": 5e+19}, "seebeck_coefficient_at_that_power_factor_microvolt_per_K": {"300 K": -134, "600 K": -135, "900 K": -137}, "gap_of_these_bands_eV": 1.85}, "structure": {"cell": {"a": 7.321, "b": 7.045, "c": 6.444}, "sites": [["Ag", "4b", 0.2395, 0.1662, 0], ["Zn", "2a", 0, 0.3614, 0.4809], ["Si", "2a", 0, 0.6637, 0.9849], ["S", "2a", 0, 0.3909, 0.8452], ["S", "2a", 0, 0.6522, 0.3152], ["S", "4b", 0.2387, 0.8196, 0.8904]], "relaxed_in": "r²SCAN", "starting_structure": "a calculated one from the Open Quantum Materials Database"}, "ground_state": {"method": "r²SCAN", "program": "dft", "energy_above_hull_meV_per_atom": 14, "magnetic_order": "none"}, "notes_on_the_results": {"notes": ["The bands have a gap of 1.85 eV, against a gap of 1.85 eV without spin–orbit coupling.", "Within 0.3 eV of their bottom, the conduction bands have minima at Γ (one valley).", "A null Seebeck coefficient at one doping is where the Fermi level would lie over 0.5 eV beyond the gap, which wasn't calculated.", "The remaining notes are on the crystal's structure and ground state.", "The crystal lies 14 meV per atom above another structure of this formula, one from the Materials Project in space group Pc."]}, "run_times": {"this_property": ["r²SCAN+SOC single point with band energies, 3 runs (16 atoms, 36 k-points): from 28 s (bands at 30 k-points) to 72 s (bands at 92 k-points) on 16 vCPUs (AMD EPYC), summing to 2.3 min.", "BoltzTraP2, band interpolation and Boltzmann transport (16 atoms, 22 bands, 140 irreducible k-points): 5 s on 4 vCPUs (Intel Xeon).", "BoltzTraP2, band interpolation and search for valleys (16 atoms, 22 bands, 140 irreducible k-points): 2 s on 4 vCPUs (Intel Xeon).", "Together these used 38 vCPU-minutes."]}}